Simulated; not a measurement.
{"film": "amorphous In–Ga–Zn oxide (In:Ga:Zn = 5:1:3)", "defect": "one added H", "method": "Plane-wave PAW DFT in VASP 6.6.1, with the potentials In_d, Ga_d_GW, Zn, O and H, at 450 eV, in a periodic amorphous cell of about 72 metal atoms, made self-consistent at the one k-point (¼, ¼, ¼). Each run begins with a rough one in PBEsol, which in a charged cell gives a BRMIX warning, as it starts from neutral atoms. Every run is a single point at a structure that r²SCAN relaxed in our DFT code, in a cell that a learned potential had quenched. A defect's structure is a minimum from a search about one site. It needn't be the lowest there, nor its charge the stable one. The cell has one defect for about 100 O, and a uniform background cancels any charge. Its O are matched to the perfect film's by the least movement, which also names any vacant site, and a distance from the defect is from the nearest of that site and its H. r²SCAN and LAK are meta-GGAs, and HSE06 is a screened hybrid. A shift is a core electron's binding energy, as XPS sees it, less its element's mean in the perfect cell. An initial-state shift has no hole, and is that of the depth of r²SCAN's 1s level, for the metals too. A shift with the hole comes from the cost in total energy of taking an electron from one atom's O 1s, In 3d, Ga 2p or Zn 2p shell and out of the cell, while the valence electrons relax, without spin, and the atoms and the other core electrons are held. That cost less the 1s level's depth is set against its mean over eight O, or two atoms of that metal, drawn at random from the perfect cell, and the difference is added to the initial-state shift. A defect's cell is aligned with the perfect one on the levels of the half of the atoms that lie furthest from the defect. The atoms described are any hydroxyl's O, the nearest metal to any H on metal and, where electrons are trapped, the nearby metal or pair of metals whose spheres gain most s electrons in r²SCAN. Beside an H, those must also match the metals that hold the electrons in our DFT code. If that leaves no O or no metal, the most changed one is added, which is that within 4 Å whose 1s level the defect moves most, up or down. In, Ga and Zn count as bonded to O within 2.65, 2.35 and 2.5 Å, and to H within 2.45, 2.2 and 2.25, and H to O within 1.3.", "film's_making": "The film is modelled by 6 cubic, periodic and stoichiometric cells of 168 atoms, with no surface and no hydrogen of their own. A learned potential cooled each from a melt, at 10 K/ps from 1,900 to 700 K, at no pressure. 2 more of this film's cells were dropped for beginning to crystallise. r²SCAN relaxed the cells to zero pressure, though a cube keeps a shear stress of about 1 GPa, and aged them: it put a vacancy (neutral, and +2) or a proton at each O, or a hydride beside each metal atom, relaxed, undid that and relaxed again, and kept any form that was over 0.04 eV lower with no O–O or metal–metal bond. A wider search can still find lower ones. A sputtered or ALD film isn't made so, and its structure may differ.", "known_errors": "An initial-state shift can have the wrong sign beside a defect: in our first 450 or so defects, r²SCAN's hole added 0.4 to 1.0 eV at a hydroxyl, and took 0.3 to 1.0 eV from a metal with trapped electrons, 0.2 ± 0.1 from a hydride's metal and 0.1 ± 0.2 from an O beside a vacancy. Beside a charged defect that was alone, with no free carriers, the shifts would be roughly 0.2 eV higher for each positive charge and lower for each negative one, which can be 100% of them, and that isn't added. The few drawn atoms leave the zero of the shifts with a hole unsure by about 0.04 eV, or 8% of a shift of 0.5 eV. In five defects' cells, a cutoff of 600 eV or four k-points moved r²SCAN's shifts by at most 0.01 eV, or 2% of their mean size. Between gases, such shifts were within about 5% of those of PySCF with all electrons, though each metal had only two or three gases. No larger cell was tried, and no second code has repeated a film.", "lab_check": "Against hydroxyls' measured O 1s shifts in eight crystalline hydroxides and oxyhydroxides, r²SCAN's were 14% (0.16 eV) off on average, mostly too small, which passes our bar of 25%. LAK's and HSE06's were 12% off. In amorphous InGaZnO₄, ZnGa₂O₄ and ZnAl₂O₄, seven separations of O 1s from a metal's line, less the same in that metal's own oxide, were 92% (0.23 eV) off in r²SCAN, which misses that bar, though the sources themselves scatter by 0.1 to 0.3 eV. The shifts of metal–metal bonds in GaSe and InSe had the right sign and were 33% too small, but are too few for a test. No shift at a vacancy or a hydride was checked.", "series": "XPS shifts: added H atoms in amorphous In–Ga–Zn oxide (In:Ga:Zn = 5:1:3)", "cell": {"name": "cell 5, site 89", "atoms_with_no_defect": "In40 Ga8 Zn24 O96", "side_Å": 12.97, "film's_density_g/cm³": 6.31}, "charge": "−1", "hydrogen_is": "a hydroxyl", "atoms_within_4_Å_of_the_defect_or_described_below,_by_their_numbers_in_this_cell,_xyz_in_Å": "H 168: 0.00 0.00 0.00; O 97: 0.82 -0.50 -0.02; O 163: -1.71 -1.17 0.58; O 91: 0.08 1.57 1.79; O 149: -1.18 0.15 -2.20; Zn 66: 0.54 -0.81 -2.37; Zn 59: -1.41 0.31 2.12; In 5: 0.05 -2.54 0.37; In 22: 2.04 0.61 1.44; Ga 44: -2.45 -0.60 -1.06; O 120: 2.06 2.25 -0.07; O 89: 0.56 -2.63 -1.74; In 26: 0.27 3.26 0.35; O 148: 2.17 0.25 -2.52; Zn 54: 1.77 2.15 -2.06; Zn 67: -1.71 2.15 -2.15; O 109: 3.41 -0.73 0.44; O 114: -1.68 3.10 -0.40; Ga 40: 3.43 -0.54 -1.41; O 79: 0.07 2.74 -2.74; O 106: -3.79 0.60 -0.79; O 157: -0.21 -3.10 2.46; O 146: -2.93 1.61 2.16; O 164: 2.05 -3.35 0.66; Ga 43: 2.33 0.06 4.00", "about_this_form": ["Its H is bonded as at charge +1, and metals nearby trap the two further electrons. Except in Ga-rich films with no In, such forms nearly always lie over their site's form at +1 in HSE06, even with the Fermi level at the conduction edge.", "The film doesn't go back once this defect is undone, so its changes include a lasting rearrangement."], "atoms": [{"line": "O 1s of atom 97", "is": "a hydroxyl's O", "neighbours_(and_how_many_O_each_metal_has)": "In at 2.20 Å (5 O), In at 2.21 Å (6 O), Zn at 2.38 Å (5 O); H at 0.965 Å", "from_the_defect_Å": 0.97, "in_the_perfect_film": "Ga at 1.81 Å (4 O), In at 2.07 Å (5 O), In at 2.24 Å (6 O)", "moved_from_there_Å": 2.97, "initial-state_shift_in_r²SCAN_eV": 0.56, "of_which_the_change_from_the_perfect_film_eV": 0.67, "shift_with_the_hole_eV": {"r²SCAN": 1.23, "LAK": 1.39, "HSE06": 1.24}}, {"line": "Ga 2p of atom 43", "is": "a metal with a share of the trapped electrons", "neighbours": "O at 1.88, 1.95 and 1.97 Å; nearest metal In at 2.64 Å", "from_the_defect_Å": 4.63, "in_the_perfect_film": "O at 1.81, 1.85, 1.88 and 1.89 Å; nearest metal In at 3.04 Å", "moved_from_there_Å": 0.33, "s_electrons_gained_in_r²SCAN": 0.12, "initial-state_shift_in_r²SCAN_eV": 0.58, "of_which_the_change_from_the_perfect_film_eV": 0.1, "shift_with_the_hole_eV": {"r²SCAN": 0.03, "LAK": 0.04, "HSE06": 0.02}}], "other_atoms_within_4_Å": {"columns": "the atom (and its neighbours), its distance from the defect in Å, its initial-state shift in r²SCAN, and the change in that from the perfect film, in eV", "rows": ["O 163 (In2GaZn, was InGaZn) 2.15 0.33 -0.14", "O 91 (In3Zn) 2.38 0.02 -0.24", "O 149 (GaZn3) 2.50 0.54 -0.09", "Zn 66 (5 O, was 4 O) 2.56 -0.02 -0.29", "Zn 59 (4 O) 2.56 0.35 0.20", "In 5 (6 O, was 5 O) 2.56 0.13 -0.19", "In 22 (5 O) 2.57 0.06 0.20", "Ga 44 (4 O) 2.74 -0.10 -0.05", "O 120 (In3Zn) 3.05 0.25 -0.20", "O 89 (In2Zn2) 3.20 0.30 -0.32", "In 26 (5 O) 3.29 -0.12 -0.10", "O 148 (InGaZn2) 3.34 0.73 -0.10", "Zn 54 (4 O) 3.46 -0.12 -0.05", "Zn 67 (4 O) 3.48 0.19 -0.01", "O 109 (In3Ga, was In2Ga) 3.52 0.14 -0.01", "O 114 (In2Zn) 3.55 0.05 -0.07", "Ga 40 (4 O) 3.75 0.31 0.10", "O 79 (InZn2) 3.88 -0.27 -0.03", "O 106 (GaZn2) 3.92 -0.55 -0.03", "O 157 (In3Zn) 3.97 0.07 0.12", "O 146 (In2Zn2) 3.98 -0.06 0.01", "O 164 (In4) 3.99 0.25 -0.01"]}, "initial-state_shifts_in_r²SCAN_of_the_cell's_95_O_other_than_a_hydroxyl's": {"mean_change_from_the_perfect_film_of_the_13_within_4_Å_eV": -0.09, "greatest_eV": {"here": 0.74, "at_the_same_sites_in_the_perfect_film": 0.98}, "number_over_+0.8_eV": {"here": 0, "at_the_same_sites_in_the_perfect_film": 2}}, "rough_addition_to_the_shifts_beside_the_defect_if_it_were_alone,_with_no_background_or_free_carriers,_as_a_point_charge_in_the_film's_calculated_static_permittivity_eV": -0.18, "mean_seconds_for_one_hole_on_16_vCPUs,_with_the_last_two_starting_from_r²SCAN's_orbitals": {"the start in PBEsol": 268, "r²SCAN": 478, "LAK": 544, "HSE06": 2648}, "run_times": ["r²SCAN ground state, with core levels and field gradients, in VASP, 2 runs (168 to 169 atoms): 848 to 881 s each on 16 vCPUs (Intel Xeon).", "single points with a core hole in r²SCAN, then LAK, then HSE06, in VASP, 2 runs (169 atoms): 2,529 to 5,353 s each on 16 vCPUs (AMD EPYC).", "LAK ground state, with core levels and field gradients, in VASP (169 atoms): 943 s on 16 vCPUs (AMD EPYC).", "HSE06 ground state, with core levels and field gradients, in VASP (169 atoms): 3,871 s on 16 vCPUs (AMD EPYC)."]}